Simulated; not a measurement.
{"formula": "LuNbO4", "space_group": "C2/c", "property": "core-level binding energy in X-ray photoemission", "of": {"line": "Lu 4d5/2"}, "method": {"name": "HSE06 without the valence electrons' spin–orbit coupling, with a core electron taken out of one atom in a supercell of 72 atoms, and the valence electrons relaxed (ΔSCF)", "program": "dft", "known_error": "In our tests without moments, this calculation in HSE06 put 15 measured lines of elements past Ti too low by 0.4 to 2.8 eV, so only differences between one element's crystals should be set against measurements."}, "notes": ["The hole leaves the supercell charged. The DFT code adds 0.47 eV for its periodic images, with the electrons' permittivity of 4.4 to 4.9 that it gives in r²SCAN.", "Counted from the valence band's top, an energy tells as much of that top as of the atom's charge, and a spectrum that is counted from the Fermi level would lie higher.", "The energies are the calculation's own, with no measured line to set their scale. In the supercell, the DFT code's search for a lower state of the electrons was off. Satellites, vibrations and surfaces are left out.", "The remaining notes are on the crystal's structure and ground state.", "In a wide-gap oxide of Ti, V, Nb, Ta, Mo or W, the gap in r²SCAN is typically 0 to 15% below the measured edge of absorption, by our tests."], "structure": {"cell": {"a": 7.015, "b": 10.833, "c": 5.054, "beta": 132.18}, "sites": [["Lu", "4e", 0, 0.1282, 0.25], ["Nb", "4e", 0, 0.6098, 0.25], ["O", "8f", 0.1652, 0.2881, 0.6631], ["O", "8f", 0.2498, 0.0324, 0.7931]], "relaxed_in": "r²SCAN", "starting_structure": "a calculated one from the Materials Project"}, "values": {"binding_energy_from_the_valence_band_top_eV": 187.76, "counted_from": "the valence band's top"}, "ground_state": {"method": "r²SCAN", "program": "dft", "energy_above_hull_meV_per_atom": 0, "magnetic_order": "none"}, "notes_on_the_results": {"notes": ["The same calculation in plain r²SCAN gives 189.13 eV. Part of that difference is the core's own, and alike in all of the element's crystals."]}, "run_times": {"this_property": ["HSE06 single point (12 atoms, 36 k-points): 21 s on 16 vCPUs (AMD EPYC).", "r²SCAN DFPT permittivity and Born charges with their ground state (12 atoms, 75 k-points, 144-point k-mesh for the field's response in a reduced basis): 2.7 min on 16 vCPUs (AMD EPYC).", "pydefect, image-charge correction: 2 s on 4 vCPUs (AMD EPYC).", "HSE06 ΔSCF core-level binding energy from a ground state and a spin-polarised core-hole run (72 atoms, 6 k-points): 19 min on 32 vCPUs (Intel Xeon).", "r²SCAN single point (12 atoms, 36 k-points): 3 s on 4 vCPUs (AMD EPYC).", "r²SCAN ΔSCF core-level binding energy from a ground state and a spin-polarised core-hole run (72 atoms, 6 k-points): 67 s on 16 vCPUs (AMD EPYC).", "Together these used 11 vCPU-hours."]}}